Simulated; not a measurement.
{"formula": "Ba2PO3N", "space_group": "Pnma", "property": "Seebeck coefficient against doping and temperature", "of": {"carriers": "electrons"}, "method": {"name": "Boltzmann equation at a constant relaxation time, on r²SCAN's bands with spin–orbit coupling", "program": "The DFT code and BoltzTraP2 26.3.1", "known_error": "In our only tests with gaps over 1 eV in r²SCAN, on three oxides and TiCoSb, whose gaps reach 2.2 eV, it fell short of all 14 measured coefficients, typically by a third. Our checks add no k-points between the lines that a note describes, so a value can occasionally be off by several times what they show, above all where many bands cross near an edge, as in a supercell."}, "notes": ["Each mass is that of one parabolic band with as many electrons and the same conductivity or Seebeck coefficient.", "The values without an axis are for grains of all orientations side by side.", "While one sign of carrier conducts, the coefficient depends on how the relaxation time changes with energy, and not on its length. The second set of values has scattering in proportion to the density of states, which in doped crystals missed measurements by more, nearly always falling short, and sometimes had the wrong sign.", "The highest power factor is sought among the dopings of 10¹⁷ to 10²¹ per cm³ that give the coefficient the carriers' own sign, and leave the Fermi level within 0.5 eV of the gap.", "Doping only moves the Fermi level in the static crystal's bands, which is crude at 10²¹ per cm³. Phonon drag and polarons are left out, and whether the crystal can be so doped or so heated isn't calculated.", "The remaining notes are on the crystal's structure and ground state.", "The gap in r²SCAN is typically 20 to 30% too narrow, by our tests."], "structure": {"cell": {"a": 7.567, "b": 5.771, "c": 10.287}, "sites": [["Ba", "4c", -0.0025, 0.25, 0.1956], ["Ba", "4c", 0.3413, 0.25, 0.9147], ["P", "4c", 0.2704, 0.25, 0.5778], ["O", "4c", 0.4785, 0.25, 0.5825], ["O", "8d", 0.2107, 0.0323, 0.6601], ["N", "4c", 0.1835, 0.25, 0.438]], "relaxed_in": "r²SCAN", "starting_structure": "a calculated one from the Open Quantum Materials Database"}, "values": {"net_doping_per_cm3": [1e+18, 1e+19, 1e+20, 1e+21], "seebeck_coefficient_microvolt_per_K": {"300 K": [-595, -398, -210, -66], "600 K": [-686, -488, -292, -114], "900 K": [-734, -536, -339, -152]}, "seebeck_coefficient_with_scattering_by_density_of_states_microvolt_per_K": {"300 K": [-539, -342, -158, -47], "600 K": [-633, -435, -242, -80], "900 K": [-683, -485, -289, -108]}, "seebeck_coefficient_by_axis_microvolt_per_K": {"a": {"300 K": [-610, -412, -222, -69], "600 K": [-693, -495, -298, -108], "900 K": [-728, -530, -331, -134]}, "b": {"300 K": [-594, -397, -210, -70], "600 K": [-691, -493, -298, -122], "900 K": [-742, -544, -347, -160]}, "c": {"300 K": [-579, -381, -190, -32], "600 K": [-653, -454, -258, -92], "900 K": [-711, -513, -317, -150]}}, "conductivity_over_relaxation_time_1e18_per_ohm_m_s": {"300 K": [0.018, 0.18, 1.8, 17], "600 K": [0.018, 0.18, 1.8, 17], "900 K": [0.016, 0.16, 1.6, 15]}, "conductivity_over_relaxation_time_by_axis_1e18_per_ohm_m_s": {"a": {"300 K": [0.014, 0.14, 1.4, 16], "600 K": [0.015, 0.15, 1.5, 15], "900 K": [0.014, 0.14, 1.4, 13]}, "b": {"300 K": [0.03, 0.3, 3.0, 31], "600 K": [0.03, 0.3, 3.0, 30], "900 K": [0.029, 0.29, 2.9, 28]}, "c": {"300 K": [0.0093, 0.093, 0.91, 5.3], "600 K": [0.0074, 0.074, 0.71, 5.0], "900 K": [0.006, 0.06, 0.59, 4.8]}}, "fermi_level_above_the_conduction_band_bottom_eV": {"300 K": [-0.11, -0.05, 0.02, 0.16], "600 K": [-0.28, -0.16, -0.03, 0.14], "900 K": [-0.47, -0.29, -0.11, 0.12]}, "conductivity_mass_in_electron_masses": {"300 K": [1.6, 1.6, 1.6, 1.6], "600 K": [1.6, 1.6, 1.6, 1.7], "900 K": [1.7, 1.7, 1.7, 1.8]}, "seebeck_mass_in_electron_masses": {"300 K": [2.2, 2.2, 2.2, 2.2], "600 K": [2.2, 2.2, 2.2, 2.1], "900 K": [2.2, 2.2, 2.1, 2.1]}, "highest_power_factor_over_relaxation_time_1e10_W_per_m_K2_s": {"300 K": 9.6, "600 K": 23, "900 K": 36}, "doping_at_that_power_factor_per_cm3": {"300 K": 3e+20, "600 K": 6e+20, "900 K": 9e+20}, "seebeck_coefficient_at_that_power_factor_microvolt_per_K": {"300 K": -124, "600 K": -152, "900 K": -163}, "gap_of_these_bands_eV": 4.1}, "ground_state": {"method": "r²SCAN", "program": "dft", "energy_above_hull_meV_per_atom": 0, "magnetic_order": "none"}, "notes_on_the_results": {"notes": ["The bands have a gap of 4.10 eV, against a gap of 4.10 eV without spin–orbit coupling.", "Within 0.3 eV of their bottom, the conduction bands have minima at Γ (one valley), at Γ (one valley, 0.05 eV higher) and at Γ (one valley, 0.17 eV higher).", "The sums count the calculated bands' states within 1.2 eV of the band edges, with BoltzTraP2's limit on the Fermi function's argument (fd._FD_XMAX) set to 60. For the second set, our script finds the mean squared velocity at each energy in bins of 0.005 meV, on up to eight randomly shifted k-meshes.", "BoltzTraP2 interpolated the bands from 310 k-points that symmetry leaves distinct, and misses further points near the edges by about 1 meV. The crystal's lattice planes lie up to 10.3 Å apart, so each k-point near a band edge was put on a line of 12 across the zone, at right angles to those planes. As a check, the sums were repeated with lines of half as many, and with a Fourier series that is smoother from one line to the next, each time with other random shifts. That changes the given tables of Seebeck coefficients and conductivities by 5% or less, with a coefficient's size taken as at least 86 μV/K and at most 500."]}, "run_times": {"this_property": ["r²SCAN+SOC single point with band energies, 3 runs (28 atoms, 24 k-points): from 19 s (bands at 24 k-points) to 1.7 min (bands at 70 k-points) on 16 vCPUs, summing to 3.3 min.", "r²SCAN+SOC single point with band energies (28 atoms, 24 k-points, bands at 135 k-points): 88 s on 16 vCPUs (Intel Xeon).", "BoltzTraP2, band interpolation and Boltzmann transport, 3 runs (28 atoms, 18 bands): from 13 s to 15 s (both of those: 310 irreducible k-points) on 4 vCPUs (Intel Xeon), summing to 42 s.", "BoltzTraP2, band interpolation and search for valleys (28 atoms, 18 bands, 181 irreducible k-points): 2 s on 4 vCPUs (Intel Xeon).", "Together these used 79 vCPU-minutes."]}}